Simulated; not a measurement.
{"formula": "K3FeOs2O9", "space_group": "P-3m1", "property": "Bader charges", "method": {"name": "r²SCAN+U (U = 2.5 eV on Fe), with Bader's analysis of the density", "program": "our DFT code", "known_error": "In our tests on over 100 crystals, our DFT code's and VASP's mean charges of an element differed by 0.01 e in the median, and by about 0.3 e at most, in perchlorates, where our DFT code's match a calculation with all the electrons."}, "notes": ["A Bader charge is not an oxidation state: in a salt it's usually smaller, and in an alloy it also counts how the atoms share the space.", "Our own script averages the atoms' charges, and gives any maximum of the density on a bond between two like atoms of a non-metal or metalloid to those atoms.", "Electrons between the atoms, as in an electride, count as an atom's unless the density has a maximum there.", "The values leave out spin–orbit coupling.", "The remaining notes are on the crystal's structure and ground state.", "The magnetic orders were compared without spin–orbit coupling, which is strong on Os, and can change which is lowest.", "r²SCAN+U can choose the wrong magnetic order, or give one to a crystal that really has none."], "caution": "The crystal's structure or ground state is in some doubt; see the notes after the results.", "structure": {"cell": {"a": 5.511, "c": 6.769}, "sites": [["K", "1a", 0, 0, 0], ["K", "2d", "1/3", "2/3", 0.338], ["Fe", "1b", 0, 0, 0.5], ["Os", "2d", "1/3", "2/3", 0.8318], ["O", "3e", 0.5, 0, 0], ["O", "6i", 0.1717, 0.8283, 0.676]], "relaxed_in": "r²SCAN+U (U = 2.5 eV on Fe)", "starting_structure": "a calculated one from the Alexandria database"}, "values": {"mean_charges_e": {"K": 0.84, "Fe": 1.93, "Os": 2.56, "O": -1.07}, "mean_basin_volumes_Å3": {"K": 14.9, "Fe": 7.7, "Os": 9.8, "O": 11.8}}, "ground_state": {"method": "r²SCAN+U", "program": "our DFT code", "energy_above_hull_meV_per_atom": 22, "magnetic_order": "antiferromagnetic"}, "notes_on_the_results": {"notes": ["The remaining notes are on the crystal's structure and ground state.", "The crystal comes out as a metal with its U, which suits insulators: a U favours moments, and an order of charges or orbitals that would open a gap can be missed."]}, "run_times": {"this_property": ["Our DFT code, r²SCAN+U single point with Bader charges (30 atoms, 243 k-points, spin-polarised): 90 s on 16 vCPUs (Intel Xeon)."]}}